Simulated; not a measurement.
{"formula": "Fe3O4", "space_group": "Fd-3m", "property": "relaxed structure and ground state", "method": {"name": "r²SCAN", "program": "dft", "in_general": "The crystal is relaxed with density functional theory in a plane-wave PAW code, using r²SCAN, a meta-GGA functional, with spin. DFT starts from a learned potential's guess (PET-MAD or PET-OMat) where that lies near the starting structure, and from the starting structure too where the guess goes far. A few collinear magnetic orders are tried wherever a moment survives, and the relaxation keeps the starting symmetry unless such an order lowers it. All this is at 0 K, for perfectly ordered crystals, without zero-point energy, spin–orbit coupling, a Hubbard U or long-range dispersion forces.", "caveats": ["The ground state's runs didn't search the filling of the open d or f shell, so a state of lower energy, perhaps with a gap, may have been missed."]}, "structure": {"origin_choice": 2, "cell": {"a": 8.354}, "sites": [["Fe", "8a", 0.125, 0.125, 0.125], ["Fe", "16d", 0.5, 0.5, 0.5], ["O", "32e", 0.2547, 0.2547, 0.2547]], "relaxed_in": "r²SCAN", "starting_structure": "a measured one from the Crystallography Open Database", "before_relaxation": {"space_group": "Fd-3m", "origin_choice": 2, "cell": {"a": 8.395}, "sites": [["Fe", "8a", 0.125, 0.125, 0.125], ["Fe", "16d", 0.5, 0.5, 0.5], ["O", "32e", 0.2546, 0.2546, 0.2546]]}}, "values": {"volume_Å3_per_atom": 10.41, "density_g_per_cm3": 5.27, "formation_energy_eV_per_atom": -1.639, "cohesive_energy_eV_per_atom": 5.26, "band_gap_eV": 0.0, "magnetic_order": "ferrimagnetic", "net_spin_moment_μB_per_formula_unit": 4.0, "largest_atomic_spin_moment_μB": 3.62}, "measured": ["Measured at 293 K: a = 8.395 Å (Gatta et al., Physics and Chemistry of Minerals, 2007; COD 9010939). The relaxed volume is 1.5% smaller. In the measured cell, the relaxed fractional coordinates put every atom within 0.01 Å of its measured place."], "notes_on_the_results": {"notes": ["Relaxed Fe₃O₄: space group Fd-3m, 14 atoms in the primitive cell, 10.41 Å³ per atom, 5.27 g/cm³", "Neighbours: Fe1 has 4 O at 1.88 Å [FeO₄ tetrahedron]. Fe2 has 6 O at 2.05 Å [FeO₆ octahedron]. O has 4 Fe (1 at 1.88 and 3 at 2.05 Å). The shortest Fe–Fe distance is 2.95 Å.", "Formation energy: −1.639 eV per atom, from ferromagnetic bcc Fe (space group Im-3m) and O₂ molecules.", "Magnetism: ferrimagnetic, with a net moment of 4.00 μB per formula unit (μ₀M = 0.640 T). Spins are parallel out to 2.95 Å, and opposed in all of the Fe1–Fe2 pairs at 3.46 Å and in none of the Fe1–Fe1 pairs at 3.62 Å. The moments within atomic spheres, whose radii are about 0.4 of each atom's shortest bond and so grow with it, are Fe1 −3.54, Fe2 3.62, O 0.07 μB.", "This is the lowest state found from 11 collinear starts. On the structure relaxed from parallel spins, rougher runs with fewer k-points give the states these energies in meV per Fe, by the share of pairs that are opposed: this order (none of Fe2–Fe2 at 2.99 Å and all of Fe1–Fe2 at 3.50 Å), −215; half of Fe2–Fe2 at 2.99 Å and 3/4 of Fe1–Fe2 at 3.50 Å, −134; none of Fe2–Fe2 at 2.99 Å and half of Fe1–Fe2 at 3.50 Å, −121; parallel, 0. With each relaxed and with the full k-points, this state lies 241 meV per Fe below parallel spins. The list leaves out further states, from −98 up.", "Band gap (r²SCAN): none, so it is a metal. The density of states at the Fermi level, averaged over about 0.1 eV, is 0.45 per eV per atom. Its spin polarisation is 100%, in favour of the minority spin. It is a half-metal: the majority spin has a gap of 1.56 eV, with the Fermi level 1.24 eV above the gap's lower edge."]}, "run_times": {"this_calculation": ["r²SCAN single point, 14 runs: from 4 s (14 atoms, 5×5×5 k-mesh, light settings) to 58 s (14 atoms, 9×9×9 k-mesh, spin-polarised) on 4 vCPUs, summing to 7.1 min.", "r²SCAN single point (28 atoms, 64 k-points, spin-polarised, light settings): 53 s on 16 vCPUs (AMD EPYC).", "r²SCAN relaxation, 2 runs (14 atoms, 7×7×7 k-mesh, spin-polarised, 5 steps): 21 to 41 s each on 16 vCPUs.", "r²SCAN single point with band energies (14 atoms, 9×9×9 k-mesh, bands at 68 k-points, spin-polarised): 10 s on 16 vCPUs (AMD EPYC).", "r²SCAN single point with band energies (14 atoms, 9×9×9 k-mesh, bands at 2 k-points, spin-polarised): 26 s on 4 vCPUs (AMD EPYC).", "Together these used 63 vCPU-minutes."]}}